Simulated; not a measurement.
{"formula": "CdGeAsP", "space_group": "Cc", "property": "point defect", "of": {"defect": "Sb on Ge's site"}, "method": {"name": "DD-RSH-CAM supercell at one k-point, with the atoms held where r²SCAN left them after a search in PBEsol, and corrected for its size", "program": "VASP 6.6.1, with our DFT code for the band gap and the permittivities, and pydefect 0.10.1 for the correction", "known_error": "Seventeen donors' levels were 0.19 eV from measured ones on average, but the six deeper than 0.1 eV were 0.4 off and the worst 1.7."}, "notes": ["Charges from +1 to −1 were calculated, in a supercell of 48 atoms whose images lie 10.8 Å apart. There, at one mean-value k-point, away from Γ, VASP relaxed seven defect structures with PBEsol, and then, with r²SCAN, the best at each charge that the defect held. A relaxation stops, often at its first step in the second functional, once it is predicted to gain under 4 meV more in the first or 8 meV in the second, and that gain is counted. One that runs out of steps may have up to 50 meV left. The size correction (after Kumagai and Oba) uses a static permittivity of 14.8 to 14.9 by axis.", "Only the nearest neighbours are listed, so longer bonds may be left out.", "A shallow level's depth isn't the hybrid's own, since the model takes its mass and permittivity from the study in r²SCAN."], "values": {"host_band_gap_eV": 1.08, "stable_charges": [1, 0], "transition_levels": [{"charges": "+1/0", "above_valence_band_eV": 1.08, "below_conduction_band_eV": 0.0, "kind": "shallow donor"}]}, "structure": {"cell": {"a": 8.302, "b": 8.304, "c": 6.871, "beta": 126.49}, "sites": [["Cd", "4a", 0, 0.1343, 0], ["Ge", "4a", 0.0128, 0.3795, 0.5005], ["As", "4a", 0.1481, 0.1378, 0.7493], ["P", "4a", 0.1182, 0.3931, 0.2513]], "relaxed_in": "r²SCAN", "starting_structure": "a calculated one from the Open Quantum Materials Database"}, "ground_state": {"method": "r²SCAN", "program": "our DFT code", "energy_above_hull_meV_per_atom": 3, "magnetic_order": "none"}, "notes_on_the_results": {"notes": ["VASP then ran DD-RSH-CAM on three of the defect's structures and on the perfect cell, with the atoms held. Those are the states that were stable in r²SCAN or might become so, and the hybrid hasn't tested any other charge. The valence-band top is the perfect cell's highest level, moved by r²SCAN's step from its k-point to the true top, and the gap of 1.1 eV is DD-RSH-CAM's by our DFT code. DD-RSH-CAM's share of exact exchange falls from 100% at short range to 8% at long range, which is the inverse of the crystal's electronic permittivity, and is half way between at 0.4 Å.", "As the Fermi level rises through the gap, the defect's charge goes from +1 to 0. (+1/0) is shallow: no deeper state of its electron was found, and a hydrogen-like model with a calculated band mass of 0.083 free-electron masses binds it by under 0.01 eV. No negative state was found to be stable in the gap (though the crossing (+1/−1) lies only 0.30 eV inside the conduction band).", "Counting from the valence-band top, the study from r²SCAN's energies, in HSE06's gap of 1.0 eV, has (+1/0) shallow, under 0.01 eV from the conduction-band bottom by a hydrogen-like model.", "At a charge of +1, it has 2 P at 2.50 Å and 2 As at 2.60 Å, where Ge had 2 P at 2.35 Å and 2 As at 2.44 Å.", "The remaining notes are on the crystal's structure and ground state.", "At its size, the gap in r²SCAN is typically 20 to 40% too narrow, by our tests, and can be under half the real one."]}, "run_times": {"this_property": ["Our DFT code, r²SCAN DFPT permittivity and Born charges with their ground state (8 atoms, 200 k-points, further k-points of its own for the field's response): 3.7 min on 16 vCPUs (AMD EPYC).", "Our DFT code, RPA@r²SCAN dielectric matrix at one q-point with its ground state (8 atoms, 4 k-points, 794 empty bands, 150 eV screening cutoff): 30 s on 16 vCPUs (AMD EPYC).", "Our DFT code, DD-RSH-CAM single point (8 atoms, 75 k-points): 75 s on 16 vCPUs (AMD EPYC).", "Our DFT code, DD-RSH-CAM's screened stand-in single point with band energies (8 atoms, 75 k-points, bands at 3 k-points): 2.1 min on 16 vCPUs (AMD EPYC).", "Our DFT code, r²SCAN single point (8 atoms, 60 k-points): 8 s on 4 vCPUs (AMD EPYC).", "Our DFT code, HSE06 single point with band energies (8 atoms, 75 k-points, bands at 3 k-points): 78 s on 16 vCPUs (AMD EPYC).", "Our DFT code, r²SCAN single point with band energies (8 atoms, 5×5×5 k-mesh, bands at 4 k-points): 14 s on 4 vCPUs (AMD EPYC).", "Our DFT code, r²SCAN DFPT Γ-point phonons, permittivity and Born charges with their ground state (8 atoms, 200 k-points, further k-points of its own for the field's response): 4.7 min on 16 vCPUs (AMD EPYC).", "pydefect, finite-size charge corrections, 9 runs: 2 to 3 s each on 4 vCPUs, summing to 20 s.", "Its runs, timed or not, include those on the perfect crystal, and the semilocal search for the defect's structures."]}}